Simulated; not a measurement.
{"series": "Ions by the loss of Cl from MCl3(dmp), in the gas", "what_changes": "the central atom, M", "about": "These values are gathered from the members' own records, and the series may have further members that aren't given here. A pair of members is compared in the methods that have both. The methods disagree on it if two put it in opposite orders, each by more than any stated margin, and it's otherwise too close to tell if one is within that margin. Signs are counted likewise. A percentage is null where the mean size is within the margin. Agreement between methods doesn't show that they're right.", "quantities": [{"quantity": "the threshold at 0 K of dissociative attachment, with the electron on what is lost, in eV", "methods_and_checks": ["A threshold is the least energy that an electron has to bring for the parts at rest, with no barrier or resonance calculated, and a negative one means that the step gives out energy. Single points in PySCF, in a triple-zeta basis with diffuse functions (quadruple zeta for CCSD(T)), on ωB97X-D3(BJ) structures, with a shared spin–orbit shift and, unless the value is vertical, zero-point energy. A member may never have been made. Each ion has the lowest form that any start reached. Other isomers weren't searched for, and may lie lower. Thresholds of attachment aren't checked against measurements."], "members": [{"member": "e⁻ + TiCl3(dmp) → TiCl2(dmp) + Cl⁻", "ωB97M-V": -0.15, "PBE0-D3(BJ)": 0.04, "r²SCAN-D4": 0.36, "B2GP-PLYP-D3(BJ)": 0.26}, {"member": "e⁻ + ZrCl3(dmp) → ZrCl2(dmp) + Cl⁻", "ωB97M-V": 1.32, "PBE0-D3(BJ)": 1.32, "r²SCAN-D4": 1.37, "B2GP-PLYP-D3(BJ)": 1.48}, {"member": "e⁻ + HfCl3(dmp) → HfCl2(dmp) + Cl⁻", "ωB97M-V": 1.8, "PBE0-D3(BJ)": 1.78, "r²SCAN-D4": 1.76, "B2GP-PLYP-D3(BJ)": 1.91}, {"member": "e⁻ + SiCl3(dmp) → SiCl2(dmp) + Cl⁻", "ωB97M-V": 1.02, "PBE0-D3(BJ)": 0.85, "r²SCAN-D4": 0.78, "B2GP-PLYP-D3(BJ)": 0.94}, {"member": "e⁻ + GeCl3(dmp) → GeCl2(dmp) + Cl⁻", "ωB97M-V": 0.19, "PBE0-D3(BJ)": 0.16, "r²SCAN-D4": 0.06, "B2GP-PLYP-D3(BJ)": 0.22}], "agreement": {"margin": 0.05, "all methods": {"on_each_member's_sign": {"agree": 4, "disagree": 1}, "on_each_pair's_order": {"agree": 9, "disagree": 1}}, "PBE0-D3(BJ) against ωB97M-V": {"on_each_member's_sign": {"agree": 4, "disagree": 0, "too_close_to_tell": 1}, "on_each_pair's_order": {"agree": 10, "disagree": 0}, "mean_difference": -0.006, "mean_absolute_difference_as_percent_of_the_mean_size": 9.2, "mean_absolute_difference_in_changes_between_members_as_percent_of_their_mean_size": 14.9}, "r²SCAN-D4 against ωB97M-V": {"on_each_member's_sign": {"agree": 4, "disagree": 1}, "on_each_pair's_order": {"agree": 9, "disagree": 1}, "mean_difference": 0.03, "mean_absolute_difference_as_percent_of_the_mean_size": 21.7, "mean_absolute_difference_in_changes_between_members_as_percent_of_their_mean_size": 33.4}, "B2GP-PLYP-D3(BJ) against ωB97M-V": {"on_each_member's_sign": {"agree": 4, "disagree": 1}, "on_each_pair's_order": {"agree": 9, "disagree": 0, "too_close_to_tell": 1}, "mean_difference": 0.126, "mean_absolute_difference_as_percent_of_the_mean_size": 17.6, "mean_absolute_difference_in_changes_between_members_as_percent_of_their_mean_size": 22.1}}}, {"quantity": "the threshold at 0 K of dissociative ionisation, in eV", "methods_and_checks": ["A threshold is the least energy that an electron has to bring for the parts at rest, with no barrier or resonance calculated, and a negative one means that the step gives out energy. Single points in PySCF, in a triple-zeta basis with diffuse functions (quadruple zeta for CCSD(T)), on ωB97X-D3(BJ) structures, with a shared spin–orbit shift and, unless the value is vertical, zero-point energy. A member may never have been made. Each ion has the lowest form that any start reached. Other isomers weren't searched for, and may lie lower. The check that follows covers only the members that are marked as within it. On 16 measured thresholds of dissociative ionisation (of halomethanes, three hydrides and three carbonyls), ωB97M-V is off by a mean of 0.25 eV (2.1%), which passes the limit of 3% that was set beforehand, as do its trends."], "members": [{"member": "e⁻ + TiCl3(dmp) → TiCl2(dmp)⁺ + Cl + 2 e⁻", "ωB97M-V": 10.13, "PBE0-D3(BJ)": 10.06, "r²SCAN-D4": 10.14, "B2GP-PLYP-D3(BJ)": 10.11}, {"member": "e⁻ + ZrCl3(dmp) → ZrCl2(dmp)⁺ + Cl + 2 e⁻", "ωB97M-V": 10.56, "PBE0-D3(BJ)": 10.43, "r²SCAN-D4": 10.5, "B2GP-PLYP-D3(BJ)": 10.51}, {"member": "e⁻ + HfCl3(dmp) → HfCl2(dmp)⁺ + Cl + 2 e⁻", "ωB97M-V": 10.58, "PBE0-D3(BJ)": 10.45, "r²SCAN-D4": 10.52, "B2GP-PLYP-D3(BJ)": 10.53}, {"member": "e⁻ + SiCl3(dmp) → SiCl2(dmp)⁺ + Cl + 2 e⁻", "ωB97M-V": 9.05, "PBE0-D3(BJ)": 9.02, "r²SCAN-D4": 9.09, "B2GP-PLYP-D3(BJ)": 8.94}, {"member": "e⁻ + GeCl3(dmp) → GeCl2(dmp)⁺ + Cl + 2 e⁻", "ωB97M-V": 9.11, "PBE0-D3(BJ)": 9.06, "r²SCAN-D4": 9.12, "B2GP-PLYP-D3(BJ)": 8.98}], "agreement": {"margin": 0.05, "all methods": {"on_each_member's_sign": {"agree": 5, "disagree": 0}, "on_each_pair's_order": {"agree": 8, "disagree": 0, "too_close_to_tell": 2}}, "PBE0-D3(BJ) against ωB97M-V": {"on_each_member's_sign": {"agree": 5, "disagree": 0}, "on_each_pair's_order": {"agree": 8, "disagree": 0, "too_close_to_tell": 2}, "mean_difference": -0.082, "mean_absolute_difference_as_percent_of_the_mean_size": 0.8, "mean_absolute_difference_in_changes_between_members_as_percent_of_their_mean_size": 6.2}, "r²SCAN-D4 against ωB97M-V": {"on_each_member's_sign": {"agree": 5, "disagree": 0}, "on_each_pair's_order": {"agree": 8, "disagree": 0, "too_close_to_tell": 2}, "mean_difference": -0.012, "mean_absolute_difference_as_percent_of_the_mean_size": 0.4, "mean_absolute_difference_in_changes_between_members_as_percent_of_their_mean_size": 6.0}, "B2GP-PLYP-D3(BJ) against ωB97M-V": {"on_each_member's_sign": {"agree": 5, "disagree": 0}, "on_each_pair's_order": {"agree": 8, "disagree": 0, "too_close_to_tell": 2}, "mean_difference": -0.072, "mean_absolute_difference_as_percent_of_the_mean_size": 0.7, "mean_absolute_difference_in_changes_between_members_as_percent_of_their_mean_size": 6.2}}}, {"quantity": "the threshold at 0 K of dissociative attachment, with the electron on what remains, in eV", "methods_and_checks": ["A threshold is the least energy that an electron has to bring for the parts at rest, with no barrier or resonance calculated, and a negative one means that the step gives out energy. Single points in PySCF, in a triple-zeta basis with diffuse functions (quadruple zeta for CCSD(T)), on ωB97X-D3(BJ) structures, with a shared spin–orbit shift and, unless the value is vertical, zero-point energy. A member may never have been made. Each ion has the lowest form that any start reached. Other isomers weren't searched for, and may lie lower. Thresholds of attachment aren't checked against measurements."], "members": [{"member": "e⁻ + TiCl3(dmp) → TiCl2(dmp)⁻ + Cl", "ωB97M-V": 2.57, "PBE0-D3(BJ)": 2.85, "r²SCAN-D4": 3.32, "B2GP-PLYP-D3(BJ)": 3.11}, {"member": "e⁻ + ZrCl3(dmp) → ZrCl2(dmp)⁻ + Cl", "ωB97M-V": 4.45, "PBE0-D3(BJ)": 4.56, "r²SCAN-D4": 4.56, "B2GP-PLYP-D3(BJ)": 4.54}, {"member": "e⁻ + HfCl3(dmp) → HfCl2(dmp)⁻ + Cl", "ωB97M-V": 4.85, "PBE0-D3(BJ)": 4.86, "r²SCAN-D4": 4.92, "B2GP-PLYP-D3(BJ)": 4.84}, {"member": "e⁻ + SiCl3(dmp) → SiCl2(dmp)⁻ (as loosely held pieces) + Cl", "note": "SiCl2(dmp)⁻ has 1 stretched or broken Si–Cl bond (5.75 Å). Without the long bond, its pieces are C5H12ClNSi (Hirshfeld charge -0.25) and Cl (Hirshfeld charge -0.74). So this value isn't comparable with an intact ion's.", "ωB97M-V": 2.58, "PBE0-D3(BJ)": 2.64, "r²SCAN-D4": 2.72, "B2GP-PLYP-D3(BJ)": 2.58}, {"member": "e⁻ + GeCl3(dmp) → GeCl2(dmp)⁻ (rearranged) + Cl", "note": "GeCl2(dmp)⁻ has 1 stretched or broken Ge–N bond (4.87 Å). So this value isn't comparable with an intact ion's.", "ωB97M-V": 1.18, "PBE0-D3(BJ)": 1.26, "r²SCAN-D4": 1.23, "B2GP-PLYP-D3(BJ)": 1.26}], "agreement": {"margin": 0.05, "all methods": {"on_each_member's_sign": {"agree": 5, "disagree": 0}, "on_each_pair's_order": {"agree": 9, "disagree": 0, "too_close_to_tell": 1}}, "PBE0-D3(BJ) against ωB97M-V": {"on_each_member's_sign": {"agree": 5, "disagree": 0}, "on_each_pair's_order": {"agree": 9, "disagree": 0, "too_close_to_tell": 1}, "mean_difference": 0.108, "mean_absolute_difference_as_percent_of_the_mean_size": 3.5, "mean_absolute_difference_in_changes_between_members_as_percent_of_their_mean_size": 6.4}, "r²SCAN-D4 against ωB97M-V": {"on_each_member's_sign": {"agree": 5, "disagree": 0}, "on_each_pair's_order": {"agree": 9, "disagree": 0, "too_close_to_tell": 1}, "mean_difference": 0.224, "mean_absolute_difference_as_percent_of_the_mean_size": 7.2, "mean_absolute_difference_in_changes_between_members_as_percent_of_their_mean_size": 15.9}, "B2GP-PLYP-D3(BJ) against ωB97M-V": {"on_each_member's_sign": {"agree": 5, "disagree": 0}, "on_each_pair's_order": {"agree": 9, "disagree": 0, "too_close_to_tell": 1}, "mean_difference": 0.14, "mean_absolute_difference_as_percent_of_the_mean_size": 4.6, "mean_absolute_difference_in_changes_between_members_as_percent_of_their_mean_size": 12.9}}}]}